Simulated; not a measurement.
{"formula": "LaPd4In6", "space_group": "I-42m", "property": "electric field gradients and quadrupole couplings", "method": {"name": "r²SCAN", "program": "our DFT code", "known_error": "In our tests on 74 crystals, 83 quadrupole couplings of various elements lay typically 10% from the measured ones, and within 25% four times in five, though small ones can be far off."}, "notes": ["The gradients are for atoms at rest. Vzz is the tensor's principal value of largest size. A coupling is the size of eQVzz/h, for the isotope's tabulated quadrupole moment Q (Stone, IAEA, INDC(NDS)-0833, 2021). A site's number counts its element's sites in the structure's order.", "Spin–orbit coupling is left out, which can move the gradients at and beside In. In our tests it moved some heavy elements' by next to nothing, and Bi's in Bi₂Se₃ by over half.", "The gradient at Pd is what is left of large parts that cancel. In our repeats of gradients over 0.3 × 10²¹ V/m² that passed our other checks, our DFT code's and VASP's sizes differed by over a quarter at 3 of 36 sites of Pd and 12 of 55 of Pt."], "caution": "Some of these results are doubtful; see the notes after them.", "values": {"sites": {"La": {"Vzz_1e21_V_per_m2": 11.6, "asymmetry": 0.0, "isotope": "139La", "quadrupole_coupling_size_MHz": 57.6, "highest_NQR_line_MHz": 12.3}, "Pd": {"Vzz_1e21_V_per_m2": -4.09, "asymmetry": 0.63, "isotope": "105Pd", "quadrupole_coupling_size_MHz": 65.2, "highest_NQR_line_MHz": 18.3}, "In1": {"Vzz_1e21_V_per_m2": 22.4, "asymmetry": 0.93, "Vzz_axis": "along c", "isotope": "115In", "quadrupole_coupling_size_MHz": 417, "highest_NQR_line_MHz": 64.5}, "In2": {"Vzz_1e21_V_per_m2": -20.1, "asymmetry": 0.26, "Vzz_axis": "towards a neighbouring Pd", "isotope": "115In", "quadrupole_coupling_size_MHz": 376, "highest_NQR_line_MHz": 62.3}}}, "structure": {"cell": {"a": 7.034, "c": 9.923}, "sites": [["La", "2a", 0, 0, 0], ["Pd", "8i", 0.1766, 0.1766, 0.424], ["In", "4c", 0, 0.5, 0], ["In", "8i", 0.174, 0.174, 0.7033]], "relaxed_in": "r²SCAN", "starting_structure": "a calculated one from the Alexandria database"}, "ground_state": {"method": "r²SCAN", "program": "our DFT code", "energy_above_hull_meV_per_atom": 25, "magnetic_order": "none"}, "notes_on_the_results": {"notes": ["By Löwdin's projections, In1's p orbital along the axis of Vzz holds 0.47 electrons, and the two across it 0.77 each on average; In2's p orbital along the axis of Vzz holds 0.83 electrons, and the two across it 0.58 each on average. These counts move charge from anions to cations, so they compare only between sites with like neighbours, and to about 0.03 electron. In our tests such counts followed large changes of a gradient, but not always those of about 10%.", "At La and Pd, a coarser mesh of k-points may change the gradient by up to a quarter, or by 0.04 × 10²¹ V/m² where it is small.", "Where the asymmetry is near 1, Vzz's sign and axis say little.", "The remaining notes are on the crystal's structure and ground state.", "Another structure of this formula, one from Alexandria in space group P-6m2, lies 7 meV per atom below the crystal."]}, "run_times": {"this_property": ["Our DFT code, r²SCAN single point with electric field gradients (11 atoms, 9×9×9 k-mesh): 18 s on 16 vCPUs (AMD EPYC).", "Our DFT code, r²SCAN single point with electric field gradients (11 atoms, 7×7×7 k-mesh): 31 s on 4 vCPUs (AMD EPYC).", "Our DFT code, r²SCAN single point (11 atoms, 7×7×7 k-mesh): 44 s on 4 vCPUs (AMD EPYC).", "Together these used 9.8 vCPU-minutes."]}}